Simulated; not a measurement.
{"step": "Ta(CH3O)(NH3)* → Ta(CH3O)* + NH3*", "face": "ε-TaN(10-11)", "about": "Part of a network of reactions for the thermal atomic layer deposition of TaN on itself. The slab was cut from the crystal at rev-vdW-DF2's lattice (a = 5.210, c = 2.913 Å), and is 9.2 Å thick, with its lowest 58% of atoms held and N outermost. In rev-vdW-DF2 it had the lowest surface energy of 12 endings with the film's own formula, of 4 low-index faces that aren't polar, each in its smallest cell. In rev-vdW-DF2's tests of this slab with Cl, CO and an adatom, a finer k-mesh than the energies' moved an energy of adsorption by up to 0.02 eV (0.7%), a wider cell (where the site was the same) by 0.006 eV (0.3%), and more held layers by 0.03 eV (1.1%), where the percentages are of those energies' mean size. Vibrations are taken on a rigid slab, so by the reduced mass the stretch of a bond to one of its N, other than H's, can be a quarter or more too low. The film is taken to be this form of the crystal, though it may grow in another, or be amorphous.", "method": "Plane-wave PAW DFT in our DFT code. rev-vdW-DF2 made the structures and vibrations, from starts that learned potentials proposed, and r²SCAN+rVV10, optB88-vdW and RPBE are single points on those structures. optB88-vdW is close kin to rev-vdW-DF2, so their agreement shows little, and RPBE has no dispersion, so it binds large fragments too weakly. A star marks what is adsorbed. Each fragment is alone in its cell on a clean face, where a film that grows is crowded and rough. Energies are electronic, with no zero-point energy unless they say so. The slab is Ta48N48, with its lowest 56 atoms held, in a cell of 1.12 nm² by 27.5 Å, with a dipole correction. Its k-mesh is 2×2 shifted for structures and 3×3 shifted for energies, which are extrapolated from a Gaussian smearing of 0.2 eV. Each energy had a search for lower electronic states. rev-vdW-DF2's also tested for a magnet, and the other methods have spin only where it found one. Wavenumbers are with the slab held still, so by the reduced mass the stretch of a bond to one of its atoms is too low, by up to about half where that atom is much the lighter. Reactants and products are each at their lowest found, and apart, from runs that aren't among those timed here. Atoms count as bonded within 1.22 times the sum of their covalent radii plus 0.1 Å, and hollows of different stacking aren't told apart.", "search": "The learned potential PET-MAD began 18 scans and 40 guesses with the bonds half made, and refined the lowest, which it also tried at 24 other places. Another learned potential climbed from 32 copies of the lowest tops. DFT tried 2 of the lowest paths, and a lower one may exist. Moves between sites and conformers are taken to be faster than the step. One calculator jumped between all these structures, which is the likely cause of any warning on its trajectory's energy.", "known_errors": ["Against 15 barriers of small molecules on Ru, Rh, Ir and NiAl, derived from measurements (three are those of functionals that match molecular beams, one of them RPBE), the mean absolute error was 0.41 eV (46% of the mean size) in rev-vdW-DF2, 0.50 (55%) in r²SCAN+rVV10, 0.35 (39%) in optB88-vdW and 0.16 (18%) in RPBE. On average rev-vdW-DF2 put the 7 from the gas 0.56 eV (77%) too low, the 5 splittings on the surface 0.29 eV (31%) too low and the 3 recombinations 0.28 eV (22%) too high. In rev-vdW-DF2, 29 differences between them of over 0.2 eV (0.87 on average) were 58% off, and 86% had the right sign. So rev-vdW-DF2 missed our pass mark (0.2 eV and 25%, with differences under 50% off and 85% right in sign). RPBE met it. Trends between faces are barely tested. No measured case had a halogen, a precursor or a large ligand, or was on Mo or a silicide.", "In all 26 whole reactions that were checked against tabulated enthalpies (of metal halides, carbonyls and RuO₄), all four methods put the way from the gaseous precursor to the film too far uphill, by a mean 1.6 to 1.9 eV a molecule (47% to 57% of the mean size). Their spread doesn't show this error, and how it's shared among the steps is unknown.", "A random 162 steps were searched again on PET-MAD alone, about three times as hard and from another seed. In rev-vdW-DF2 its top was over 0.1 eV lower (about 14% of a typical barrier) in 24, and that much higher in 11. Only 10 of the lower ones were converged saddles that lead to the products, and those were at most 0.5 eV lower.", "As a test of the program alone, VASP made r²SCAN+rVV10 single points on the same structures for 1099 steps of smaller fragments without spin. Its barriers differed from our DFT code's by a mean 0.004 eV (0.6% of their mean size), and by at most 0.03."], "outcome": "The top is a saddle that was converged on DFT's forces, with a negative curvature along its mode. DFT relaxations from its two sides gave the structures before and after it. Those could stop at 0.05 eV/Å, so either may be a shelf and no true minimum.", "top_above_the_reactants_eV": {"rev-vdW-DF2": 0.63, "r²SCAN+rVV10": 0.69, "optB88-vdW": 0.64, "RPBE": 0.65, "range": "0.06 eV, 9% of their mean size (0.06 eV without RPBE)"}, "reaction_energy_eV": {"rev-vdW-DF2": -0.45, "r²SCAN+rVV10": -0.45, "optB88-vdW": -0.44, "RPBE": -0.5, "range": "0.06 eV, 13% of their mean size (0.01 eV without RPBE)", "signs": "agree"}, "rates": {"about": "By transition-state theory, at kT/h over the highest in free energy of the top and the two sides, with no tunnelling, diffusion or count of equivalent paths. Where two fragments meet, a constant is per site, and is to be multiplied by both coverages. The adsorbate's atoms vibrate harmonically on a rigid slab, with imaginary modes and those under 50 cm⁻¹ raised to that, which understates the entropy of what is loosely bound.", "°C": [200, 300, 400], "forward": {"rev-vdW-DF2_zero_point_change_to_the_top_eV": -0.03, "rev-vdW-DF2_prefactor_over_the_top_at_300_°C_per_s": "7.8e+12", "log10_rate_constant_per_s": {"rev-vdW-DF2": [6.4, 7.6, 8.4], "r²SCAN+rVV10": [5.8, 7.1, 8.0], "optB88-vdW": [6.3, 7.5, 8.3], "RPBE": [6.2, 7.4, 8.3], "range": [0.6, 0.5, 0.4], "range_without_RPBE": [0.6, 0.5, 0.4]}}, "backward": {"rev-vdW-DF2_zero_point_change_to_the_top_eV": -0.03, "rev-vdW-DF2_prefactor_over_the_top_at_300_°C_per_s": "2.7e+12", "log10_rate_constant_per_s": {"rev-vdW-DF2": [1.2, 3.2, 4.6], "r²SCAN+rVV10": [0.7, 2.7, 4.2], "optB88-vdW": [1.2, 3.2, 4.6], "RPBE": [0.6, 2.7, 4.2], "range": [0.6, 0.5, 0.4], "range_without_RPBE": [0.5, 0.5, 0.4]}}}, "in_rev-vdW-DF2": {"apart": {"Ta(CH3O)(NH3)*": "Ta to 2 N and 4 Ta", "Ta(CH3O)*": "Ta to 2 N and 4 Ta", "NH3*": "N to 1 Ta"}, "along_the_path": {"before": {"eV_against_the_top_on_the_structures_mesh": -0.62, "parting_Ta1–N7_Å": 2.31, "bonded": "Ta to 2 N and 4 Ta"}, "top": {"eV_against_the_top_on_the_structures_mesh": 0.0, "parting_Ta1–N7_Å": 3.25, "bonded": "Ta to 2 N and 4 Ta; N to 1 Ta"}, "after": {"eV_against_the_top_on_the_structures_mesh": -1.09, "parting_Ta1–N7_Å": 5.42, "bonded": "Ta to 2 N and 4 Ta; N to 1 Ta"}}, "at_the_top": {"bonds_to_the_slab_Å": {"Ta1–N(s)": [1.99, 2.07], "Ta1–Ta(s)": [2.86, 2.87, 3.06, 3.37], "N7–Ta(s)": [2.42]}, "own_bonds_Å": {"Ta1–O6": 1.9, "C2–O6": 1.4}, "bader_charge_e": 0.79, "bader_charges_e": {"Ta1": 1.38, "C2": 0.55, "O6": -1.2, "N7": -1.1}, "work_function_eV": {"clean": 4.28, "with_it": 3.33}, "d_band_centre_of_the_bonded_atoms_when_clean_eV": 0.95, "largest_move_of_a_slab_atom_Å": 0.19, "wavenumbers_cm-1": "59i 35 42 60 86 125 135 149 164 169 185 265 470 482 596 1138 1139 1146 1165 1431 1439 1446 1550 1576 2901 2963 2976 3272 3374 3416", "structure_Å": "Ta1 0.00 0.00 1.00; C2 0.33 0.50 4.24; H3 0.35 -0.44 4.82; H4 1.30 1.02 4.39; H5 -0.48 1.13 4.64; O6 0.12 0.22 2.89; N7 0.73 3.12 1.58; H8 -0.01 2.70 2.17; H9 0.65 4.13 1.74; H10 1.65 2.79 1.90; Ta(s) -1.72 0.27 -1.28; Ta(s) 0.27 2.86 -0.77; Ta(s) 0.29 -2.42 -0.86; N(s) 0.35 0.79 -0.87; Ta(s) 2.44 0.15 -0.49; N(s) -1.23 -1.32 0.16"}}, "run_times": ["a search for a fragment's poses with the learned potential PET-MAD (106 atoms): 935 s on 16 vCPUs (Intel Xeon).", "a search for a step's saddles with the learned potential PET-MAD (106 atoms): 1,898 s on 16 vCPUs (Intel Xeon).", "rev-vdW-DF2 search for a saddle and its ends in our DFT code, with the learned potential PET-MAD choosing the steps, 2 runs (106 atoms): 1,309 to 2,608 s each on 16 vCPUs (AMD EPYC).", "rev-vdW-DF2 relaxation of a slab in our DFT code (96 atoms): 72 s on 16 vCPUs (AMD EPYC).", "rev-vdW-DF2 single point on a slab in our DFT code, with a search for lower electronic states, 3 runs (96 to 106 atoms): 88 to 1,119 s each on 16 vCPUs (AMD EPYC, Intel Xeon).", "r²SCAN+rVV10 single point on a slab in our DFT code, with a search for lower electronic states, 2 runs (96 to 106 atoms): 280 to 440 s each on 16 vCPUs (AMD EPYC).", "optB88-vdW single point on a slab in our DFT code, with a search for lower electronic states, 2 runs (96 to 106 atoms): 127 to 406 s each on 16 vCPUs (Intel Xeon).", "RPBE single point on a slab in our DFT code, with a search for lower electronic states, 2 runs (96 to 106 atoms): 103 to 209 s each on 16 vCPUs (AMD EPYC, Intel Xeon).", "searches for saddles and their ends with a learned potential, and not DFT (106 atoms): 40 s on one shared H100.", "rev-vdW-DF2 force constants of an adsorbate by finite differences in our DFT code, 2 runs (106 atoms): 956 to 2,534 s each on 16 vCPUs (AMD EPYC, Intel Xeon)."]}